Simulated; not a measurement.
{"formula": "GaN", "space_group": "F-43m", "property": "relaxed structure and ground state", "method": {"name": "revPBE", "program": "dft", "in_general": "The crystal is relaxed with density functional theory in a plane-wave PAW code, using revPBE, a GGA functional, with spin. DFT starts from a learned potential's guess (PET-MAD or PET-OMat) where that lies near the starting structure, and from the starting structure too where the guess goes far. A few collinear magnetic orders are tried wherever a moment survives, and the relaxation keeps the starting symmetry unless such an order lowers it. All this is at 0 K, for perfectly ordered crystals, without zero-point energy, spin–orbit coupling, a Hubbard U or long-range dispersion forces."}, "values": {"volume_Å3_per_atom": 11.96, "density_g_per_cm3": 5.81, "formation_energy_eV_per_atom": -0.312, "band_gap_eV": 1.46, "least_direct_gap_eV": 1.46, "magnetic_order": "none"}, "structure": {"cell": {"a": 4.574}, "sites": [["Ga", "4a", 0, 0, 0], ["N", "4c", 0.25, 0.25, 0.25]], "relaxed_in": "revPBE", "starting_structure": "a calculated one from the Open Quantum Materials Database", "before_relaxation": {"space_group": "F-43m", "cell": {"a": 4.516}, "sites": [["Ga", "4a", 0, 0, 0], ["N", "4c", 0.25, 0.25, 0.25]]}}, "notes_on_the_results": {"notes": ["Relaxed GaN: space group F-43m, 2 atoms in the primitive cell, 11.96 Å³ per atom, 5.81 g/cm³", "Neighbours: Ga has 4 N at 1.98 Å [GaN₄ tetrahedron]. N has 4 Ga at 1.98 Å. The shortest Ga–Ga distance is 3.23 Å.", "Formation energy: −0.312 eV per atom, from α-Ga (space group Cmce) and N₂ molecules.", "Magnetism: no moments survive from a start with parallel spins.", "Band gap (revPBE): 1.46 eV, direct, at Γ."]}, "run_times": {"this_calculation": ["revPBE single point, 2 runs (2 atoms): 2 s (7×7×7 k-mesh, spin-polarised) and 2 s (12×12×12 k-mesh) on 4 vCPUs (AMD EPYC).", "revPBE relaxation (2 atoms, 7×7×7 k-mesh, 5 steps): 3 s on 4 vCPUs (AMD EPYC).", "revPBE single point with band energies, 2 runs (2 atoms, 7×7×7 k-mesh): 1 s (bands at 2 k-points) and 2 s (bands at 96 k-points) on 4 vCPUs (AMD EPYC).", "Together these used 40 vCPU-seconds."]}}